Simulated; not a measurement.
{"formula": "Ag2CuPO4", "space_group": "P1", "property": "Raman spectrum", "method": {"name": "harmonic modes at Γ, from force constants, Born charges and Raman tensors by perturbation theory in r²SCAN, with Placzek's formula for a powder's areas at 532 nm and 300 K, off resonance", "program": "The DFT code, with our own scripts for the modes, their symmetries and their areas", "known_error": "In our tests on 40 insulators, half of 110 measured Raman lines were met within 1.4%, and nine in ten within 7%; the line of largest area was the one that is measured strongest in 8 of 10 crystals (whose spectra we took from memory), and no efficiency was set against a measured one."}, "notes": ["Strongest means of largest area. Widths aren't calculated, and a narrow line may stand taller.", "Only a few kinds of bond are examined in naming a mode's motion, so it may also stretch others.", "Copper's filled 3d levels lie too high in r²SCAN, which often makes the gap far too narrow, so the electrons' response may be several times too large.", "Stability away from Γ wasn't calculated.", "The remaining notes are on the crystal's structure and ground state.", "r²SCAN binds monovalent Cu in oxides too weakly against divalent Cu and the metal, by about 0.1 eV for each Cu atom in our test against measurement. So it makes Cu₂O unstable against CuO and Cu, though the real one is stable.", "r²SCAN puts Cu's and Ag's filled d levels too high, so such a compound's gap is typically 0.8 to 1.5 eV too narrow, and can close."], "caution": "Some of these results are doubtful; see the notes after them.", "structure": {"cell": {"a": 4.943, "b": 4.941, "c": 5.217, "alpha": 63.92, "beta": 63.77, "gamma": 84.57}, "sites": [["Ag", "1a", 0, 0, 0], ["Ag", "1a", 0.2493, 0.817, 0.4754], ["Cu", "1a", 0.3914, 0.6081, 0.032], ["P", "1a", 0.6972, 0.2441, 0.5153], ["O", "1a", 0.0062, 0.4254, 0.3734], ["O", "1a", 0.4409, 0.3694, 0.7192], ["O", "1a", 0.6313, 0.2416, 0.2531], ["O", "1a", 0.7284, 0.9109, 0.7309]], "relaxed_in": "r²SCAN", "starting_structure": "a calculated one from the Alexandria database"}, "values": {"lines_allowed_by_symmetry": 21, "strongest_line_cm-1": 176, "strongest_line_percent_of_area": 18, "strongest_line_efficiency_1e-9_per_cm_per_sr": 690, "total_efficiency_1e-9_per_cm_per_sr": 3800, "lines": [{"frequency_cm-1": 58, "symmetry": "A", "area_percent_of_strongest": 47, "kinetic_energy_and_motion": "Ag 93%"}, {"frequency_cm-1": 74, "symmetry": "A", "area_percent_of_strongest": 32, "kinetic_energy_and_motion": "Ag 55%, O 25%, Cu 15%"}, {"frequency_cm-1": 80, "symmetry": "A", "area_percent_of_strongest": 16, "kinetic_energy_and_motion": "Ag 69%, O 16%"}, {"frequency_cm-1": 85, "symmetry": "A", "area_percent_of_strongest": 13, "kinetic_energy_and_motion": "Ag 73%, O 20%"}, {"frequency_cm-1": 110, "symmetry": "A", "area_percent_of_strongest": 6, "kinetic_energy_and_motion": "Cu 36%, Ag 34%, O 24%"}, {"frequency_cm-1": 121, "symmetry": "A", "area_percent_of_strongest": 8, "kinetic_energy_and_motion": "O 48%, Ag 32%"}, {"frequency_cm-1": 145, "symmetry": "A", "area_percent_of_strongest": 100, "kinetic_energy_and_motion": "Cu 49%, O 34%"}, {"frequency_cm-1": 163, "symmetry": "A", "area_percent_of_strongest": 40, "kinetic_energy_and_motion": "O 39%, Ag 37%, Cu 18%"}, {"frequency_cm-1": 176, "symmetry": "A", "area_percent_of_strongest": 100, "kinetic_energy_and_motion": "O 48%, Cu 37%"}, {"frequency_cm-1": 218, "symmetry": "A", "area_percent_of_strongest": 5, "kinetic_energy_and_motion": "O 67%, Cu 17%"}, {"frequency_cm-1": 248, "symmetry": "A", "area_percent_of_strongest": 71, "kinetic_energy_and_motion": "O 86%; turns PO₄ groups"}, {"frequency_cm-1": 346, "symmetry": "A", "area_percent_of_strongest": 1, "kinetic_energy_and_motion": "O 59%, Cu 31%"}, {"frequency_cm-1": 402, "symmetry": "A", "area_percent_of_strongest": 3, "kinetic_energy_and_motion": "O 98%; bends PO₄ groups"}, {"frequency_cm-1": 474, "symmetry": "A", "area_percent_of_strongest": 16, "kinetic_energy_and_motion": "O 87%; bends PO₄ groups"}, {"frequency_cm-1": 511, "symmetry": "A", "area_percent_of_strongest": 3, "kinetic_energy_and_motion": "O 75%, P 25%; bends PO₄ groups"}, {"frequency_cm-1": 538, "symmetry": "A", "area_percent_of_strongest": 17, "kinetic_energy_and_motion": "O 60%, P 34%; bends PO₄ groups"}, {"frequency_cm-1": 577, "symmetry": "A", "area_percent_of_strongest": 4, "kinetic_energy_and_motion": "O 77%, P 22%; bends PO₄ groups"}, {"frequency_cm-1": 903, "symmetry": "A", "area_percent_of_strongest": 34, "kinetic_energy_and_motion": "O 78%, P 22%; stretches P–O"}, {"frequency_cm-1": 949, "symmetry": "A", "area_percent_of_strongest": 29, "kinetic_energy_and_motion": "O 75%, P 25%; stretches P–O"}, {"frequency_cm-1": 993, "symmetry": "A", "area_percent_of_strongest": 10, "kinetic_energy_and_motion": "O 58%, P 42%; stretches P–O antisymmetrically"}, {"frequency_cm-1": 1035, "symmetry": "A", "area_percent_of_strongest": 4, "kinetic_energy_and_motion": "O 69%, P 31%; stretches P–O antisymmetrically"}], "optical_modes_by_where_symmetry_allows_them": {"Raman and infrared": "21A"}, "mean_electronic_permittivity": 4.82}, "ground_state": {"method": "r²SCAN", "program": "dft", "energy_above_hull_meV_per_atom": 67, "magnetic_order": "none"}, "notes_on_the_results": {"notes": ["The line at 145 cm⁻¹ is 100% as strong as the strongest, so a small error could make them change places.", "In the vibration at 176 cm⁻¹, with the largest move of an atom taken as 0.1 Å, the first-order changes of length include −0.02 to +0.11 Å for Cu–O (1.88 to 2.23 Å long, and changing most at 2.23) and −0.10 to +0.06 Å for Ag–O (2.31 to 2.72 Å long, and changing most at 2.51).", "For the three strongest lines, the sites with at least 15% of the kinetic energy are: Cu (37%) and O4 (23%) in the A line at 176 cm⁻¹; Cu (49%) and O1 (18%) in the A line at 145 cm⁻¹; O3 (33%) and O2 (29%) in the A line at 248 cm⁻¹. An element's sites are numbered in the structure's order.", "With a least direct gap of only 1.24 eV in r²SCAN, the Raman strengths are rough, and in our test a gap of 1.2 eV gave ZnO the wrong strongest line. They grow fast as a gap narrows, so any error in the gap shows in them, and a laser of 2.33 eV that is near the real gap, or above it, gives other strengths, by resonance.", "Polar modes are given at their transverse frequencies, with only the Raman area that is scattered within about 15 cm⁻¹ of those. Their longitudinal and oblique waves scatter at other frequencies, up to 1096 cm⁻¹, and are left out of the lines, the total and the shares."]}, "run_times": {"this_property": ["r²SCAN DFPT Γ-point phonons, permittivity and Born charges with their ground state (8 atoms, 240 k-points, further k-points of its own for the field's response): 2.2 min on 16 vCPUs (AMD EPYC).", "r²SCAN DFPT Raman tensors and χ⁽²⁾ with their ground state (8 atoms, 5×5×5 k-mesh, 7×7×7 k-mesh for the density and further k-points of its own for the field's response): 3.7 min on 16 vCPUs (AMD EPYC).", "Together these used 94 vCPU-minutes."]}}